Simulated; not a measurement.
{"formula": "Ca2MnO4", "space_group": "I4/mmm", "property": "lattice thermal conductivity", "of": {"temperature_K": 300}, "method": {"name": "harmonic phonons by finite displacements in r²SCAN+U", "program": "Our DFT code for the forces and phonopy 4.13 for the interpolation, with our own scripts for the force constants and sums", "known_error": "In our tests of r²SCAN, 11 of 136 crystals with a measured structure had an imaginary mode, and in 7 crystals whose lowest mode was at 20i to 73i cm⁻¹, VASP's lay within 9 cm⁻¹ of it."}, "notes": ["Its magnetic state has less symmetry than its space group, as has any distortion that comes with it, which can split modes, and where it makes two kinds of one named point, the softer is listed.", "Wavevectors q are in the reciprocal axes of the conventional cell.", "The remaining notes are on the crystal's structure and ground state.", "A real form can lie above another if it is made at high pressure or temperature. DFT can also misrank two forms, as r²SCAN puts rutile above anatase, and hcp Co above bcc.", "In our tests on oxides, the gap in r²SCAN with a U missed measured ones by 0.5 eV on average, and was about as often too wide as too narrow.", "r²SCAN+U can choose the wrong magnetic order, or give one to a crystal that really has none."], "caution": "The crystal's structure or ground state is in some doubt; see the notes after the results.", "structure": {"cell": {"a": 3.692, "c": 11.815}, "sites": [["Ca", "4e", 0, 0, 0.3547], ["Mn", "2a", 0, 0, 0], ["O", "4c", 0, 0.5, 0], ["O", "4e", 0, 0, 0.1628]], "relaxed_in": "r²SCAN+U (U = 1.7 eV on Mn)", "starting_structure": "a calculated one from the Materials Project"}, "values": {"conductivity_W_per_m_K": null}, "ground_state": {"method": "r²SCAN+U", "program": "our DFT code", "energy_above_hull_meV_per_atom": 7, "magnetic_order": "antiferromagnetic"}, "notes_on_the_results": {"notes": ["No conductivity was calculated, since the Boltzmann equation needs every phonon to be real.", "There are imaginary modes at 2 of the 5 wavevectors that were calculated. The lowest calculated mode is 129i cm⁻¹ at q = (1/2, 1/2, 0). It has 100% of its kinetic energy on O, and moves the atoms mostly perpendicular to c. O moves furthest. So the crystal would distort at 0 K, unless zero-point motion prevents it. Heat can make such a structure stable, which harmonic phonons can't show.", "The remaining notes are on the crystal's structure and ground state.", "The crystal lies 7 meV per atom above another structure of this formula, one from the Materials Project in space group I4_1/acd."]}, "run_times": {"this_property": ["Our DFT code, r²SCAN+U single point (14 atoms, 144 k-points, spin-polarised): 30 s on 4 vCPUs (AMD EPYC).", "Our DFT code, r²SCAN+U single point, 36 runs (spin-polarised): from 17 s (14 atoms, 144 k-points) to 1.7 min (28 atoms, 72 k-points) on 16 vCPUs, summing to 20 min.", "Our DFT code, PBEsol+U single point, 2 runs (14 atoms, spin-polarised): 11 s (75 k-points) and 15 s (256 k-points) on 4 vCPUs (AMD EPYC).", "Our DFT code, PBEsol+U relaxation (14 atoms, 75 k-points, spin-polarised, 5 steps): 15 s on 4 vCPUs (AMD EPYC).", "Our DFT code, PBEsol+U single point with band energies (14 atoms, 256 k-points, bands at 85 k-points, spin-polarised): 13 s on 16 vCPUs (AMD EPYC).", "Our DFT code, PBEsol+U single point with band energies (14 atoms, 256 k-points, bands at 16 k-points, spin-polarised): 18 s on 4 vCPUs (AMD EPYC).", "Our DFT code, PBEsol+U DFPT permittivity and Born charges with their ground state (14 atoms, 144 k-points, 288-point k-mesh for the field's response in a reduced basis, 480-point k-mesh for the sum of the electric susceptibility, spin-polarised): 2.2 min on 16 vCPUs (Intel Xeon).", "phonopy, phonon spectrum and thermal properties from given force constants (7 atoms): 2 s on 4 vCPUs (AMD EPYC).", "phonopy, phonon density of states from given force constants (7 atoms): 2 s on 4 vCPUs (AMD EPYC).", "Together these used 6.1 vCPU-hours."]}}